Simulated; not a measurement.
{"formula": "YbBPO5", "space_group": "P3_221", "property": "effective masses", "method": {"name": "r²SCAN without spin–orbit coupling or phonons, as the bare bands' conductivity masses, averaged over each edge's carriers at 300 K", "program": "The DFT code and BoltzTraP2 26.3.1"}, "notes": ["A carrier's mass is the harmonic mean over directions.", "The distance to the next band is the least at one k-point, among the states within 0.1 eV of the edge.", "Spin–orbit coupling on its heavy atoms can change the masses markedly.", "Values are capped at 50 mₑ. A heavier mass is only rough, and the interpolation's noise can make it far too light.", "r²SCAN puts ytterbium's filled 4f states too high, so the holes here may be theirs where a real crystal's aren't.", "The remaining notes are on the crystal's structure and ground state.", "r²SCAN binds trivalent Yb too weakly, by about 0.6 eV for each Yb atom beyond its usual error, and divalent YbCl₂ by 0.4, in our tests against measurement.", "r²SCAN puts ytterbium's filled 4f states too high, so the real gap may be much wider than r²SCAN's.", "With spin–orbit coupling a gap in r²SCAN is usually too narrow, so it needn't be nearer the real one than the gap without."], "caution": "Some of these results are doubtful; see the notes after them.", "values": {"electron_mass_mₑ": 0.48, "electron_masses_by_direction_mₑ": {"in the ab plane": 0.49, "along c": 0.45}, "electron_density_of_states_mass_mₑ": 0.47, "effective_density_of_conduction_states_at_300_K_per_cm3": 8.1e+18, "conduction_bottom_at": "Γ", "distance_to_the_next_conduction_band_eV": 1.88, "hole_mass_mₑ": "over 50", "hole_masses_by_direction_mₑ": {"in the ab plane": "over 50", "along c": "over 50"}, "hole_density_of_states_mass_mₑ": "over 50", "valence_top_at": "L", "distance_to_the_next_valence_band_eV": 0.0}, "structure": {"cell": {"a": 6.678, "c": 6.721}, "sites": [["Yb", "3a", 0.3998, 0, "2/3"], ["B", "3a", 0.8986, 0, "2/3"], ["P", "3b", 0.4157, 0, "1/6"], ["O", "3b", 0.9522, 0, "1/6"], ["O", "6c", 0.1349, 0.5988, 0.6801], ["O", "6c", 0.1572, 0.3477, 0.9593]], "relaxed_in": "r²SCAN", "starting_structure": "a guess, made by putting other elements into another crystal's structure, and relaxing or resizing it with learned potentials"}, "ground_state": {"method": "r²SCAN", "program": "dft", "energy_above_hull_meV_per_atom": 71, "magnetic_order": "none"}, "notes_on_the_results": {"notes": ["The valence band comes within 0.02 eV of its top at Γ too.", "Holes, whose edge lies at L: 3500 mₑ in the ab plane and 1600 along c, with a harmonic mean of 2500. Their band comes within 0.02 eV of that edge at Γ, where the gap counts as direct. Their density-of-states mass, with all bands and valleys, is 97 mₑ. At the edge's own wavevector, the next band lies 0.01 eV lower. Among the states within 0.1 eV of the edge, that vertical distance falls to zero.", "The gap of these bands, 0.79 eV, is well under HSE06's, 3.37, so their edges may be other states than the real ones, or have other shapes."], "on_the_method": {"known_error": "We have no test on bands as narrow as its holes', whose masses depend strongly on the functional, and whose real carriers often hop as small polarons."}}, "run_times": {"this_property": ["r²SCAN single point with band energies, 6 runs (24 atoms, 5×5×5 k-mesh): from 12 s (bands at 62 k-points) to 2.4 min (bands at 320 k-points) on 16 vCPUs, summing to 4.0 min.", "BoltzTraP2, band interpolation and Boltzmann transport (24 atoms, 22 bands, 135 irreducible k-points): 15 s on 4 vCPUs (AMD EPYC).", "Together these used 64 vCPU-minutes."]}}